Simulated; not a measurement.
{"material": "Cmcm Pd₃Te₂(010) on Fm-3m Co₂FeSi(100)", "family": "joints between two conductors", "design": {"substrate": "Co2FeSi", "film": "Pd3Te2", "fit": 1}, "method": "One abrupt interface between two stoichiometric slabs in vacuum, at 0 K, with the film strained to the substrate. Indices are on the axes of each space group's standard setting. Each crystal was relaxed beforehand in r²SCAN+rVV10 in VASP. The learned potential PET-MAD ranked its faces and endings, and with D3 chose the arrangement, and but for magnetic metals and some other magnets set the film's thinning and inner displacements and each slab's far face, which DFT holds as they are. r²SCAN+rVV10 in our DFT code (PAW, 480 eV, dipole correction) relaxed up to 6 Å on each side of the interface, and the same atoms of each slab alone, for up to three pairs of endings. The values are those of the pair with the highest work of separation less the cost of its two cuts, which is the potential's less what the bare slabs gain in DFT.", "check_against_measurements": {"summary": "The works were compared with published values for 30 pairs. The 6 pairs of solid elements, whose values rest on estimated surface energies, were 0.27 J/m² off (root mean square), but the 24 of a metal on a carbide, nitride or boride, mostly measured as liquid drops and then raised by 28% (the median by which the solid metals' calculated surface energies exceed their liquids' measured surface tensions), were 1.3 J/m² too high on average, and their differences hardly beat predicting none (1.15 against 1.26 J/m²). The work functions of 41 faces, nearly all of elements, were 0.31 eV off, and 0.11 eV too low on average. Works between other compounds, and the distance, are unchecked. About a fifth of the library was added after this comparison: most of its magnets, ordered alloys and semimetals, every crystal of over 24 atoms, and those with Pr, Nd or a noble gas.", "properties": {"work of separation": {"bar": "missed, with an error in a change of 1.18 J/m², against a bar of 0.45 and 1.44 for predicting no change", "least_change_taken_as_resolved": "1.45 J/m²"}, "contact potential": {"bar": "missed, with an error in a change of 0.41 eV, against a bar of 0.30 and 0.82 for predicting no change", "least_change_taken_as_resolved": "0.45 eV"}}}, "warnings": ["r²SCAN often makes a magnetic metal's moments too large, as it may Co₂FeSi's.", "Nothing tests how far the two crystals would react in time, or whether this interface could be grown. Other faces, endings or oxygen contents can give very different values."], "substrate": {"formula": "Co2FeSi", "space_group": "Fm-3m", "lattice_lengths_A": [5.587, 5.587, 5.587], "face": "(100)", "cells_in_the_ending": 1, "outer_planes_before_relaxing": "Co₂, FeSi at 1.4 Å, Co₂ at 2.8 Å", "on_the_relaxed_bare_face": "each element's outermost atom lies at a depth of 0.0 Å for Co, 1.2 Å for Si and 1.2 Å for Fe", "bare_work_function_eV": 4.28}, "film": {"formula": "Pd3Te2", "space_group": "Cmcm", "lattice_lengths_A": [3.875, 12.691, 7.969], "face": "(010)", "cells_in_the_ending": 1, "outer_planes_before_relaxing": "Pd, Te₂ at 0.4 Å, Pd at 0.8 Å, Pd₂ at 2.5 Å", "on_the_relaxed_bare_face": "each element's outermost atom lies at a depth of 0.0 Å for Pd and 0.1 Å for Te", "note": "The lattice lengths are the unstrained crystal's, and the bare levels the strained film's.", "bare_work_function_eV": 4.93}, "fit": "1 cell of Pd₃Te₂(010) on 2 of Co₂FeSi(100), with [100] along [011], in 31.2 Å² and 60 atoms; the film is strained by +2.0% and −0.9% in the plane and −0.7% along its normal", "values": {"work_of_separation_J_per_m2": 3.39, "shortest_distance_across_A": 2.62, "contact_potential_eV": 0.65}, "standard_errors": {}, "definitions": {"work_of_separation_J_per_m2": "The energy to part the interface into two relaxed slabs, with the film still strained.", "shortest_distance_across_A": "The shortest distance between an atom of the substrate and one of the film.", "contact_potential_eV": "The film's work function less the substrate's, on the bare faces that join."}, "search": ["the learned potential PET-MAD, with D3's dispersion, relaxed 48 placings of 6 pairs of endings, and has a work of separation of 3.08 J/m² for this one", "Co₂FeSi ends, before relaxing and in one cell of its face, in Co₂, FeSi at 1.4 Å, Co₂ at 2.8 Å", "Pd₃Te₂ ends, before relaxing and in one cell of its face, in Pd, Te₂ at 0.4 Å, Pd at 0.8 Å, Pd₂ at 2.5 Å", "the potential has no spin, and was given Ni in place of Co and Cr in place of Fe", "in the search, magnetic Co₂FeSi kept its bulk's structure throughout"], "other_endings": ["in the same DFT with Co₂FeSi ending in FeSi, Co₂ at 1.4 Å, FeSi at 2.8 Å and Pd₃Te₂ ending in Pd₂, Te₂ at 1.1 Å, Pd₂ at 2.2 Å, which ranks 0.97 J/m² behind: contact potential +0.60 eV and work of separation 2.64 J/m², with a bare work function of 4.18 eV for Co₂FeSi, a bare work function of 4.78 eV for Pd₃Te₂ and Pd–Fe nearest across (its joined cell's furthest atom, of Pd, moved 0.80 Å)", "in the same DFT with Co₂FeSi ending in FeSi, Co₂ at 1.4 Å, FeSi at 2.8 Å, which ranks 1.09 J/m² behind: contact potential +0.75 eV and work of separation 2.50 J/m², with a bare work function of 4.18 eV for Co₂FeSi and Pd–Si nearest across (its joined cell's furthest atom, of Pd, moved 0.85 Å)"], "bonding": "shortest distance across 2.62 Å (Te–Co, the film's atom first); contacts within 1.17 times their covalent radii and 0.7 Å of both atoms' shortest: Te–Co 25.6 per nm² at 2.62–2.69 Å, Pd–Co 25.6 per nm² at 2.63–2.93 Å, Te–Fe 6.4 per nm² at 3.10 Å", "magnetism": ["bulk Co₂FeSi is ferromagnetic, with 1.5 µB on Co and 3.1 µB on Fe and 6.0 µB for each formula unit, which came lowest from 10 collinear starts in VASP's r²SCAN before it was relaxed, by 186 meV for each magnetic atom; longer and non-collinear orders weren't tried, and the real crystal's may differ", "in our DFT code's spheres, which differ from VASP's, its magnetic atoms nearest the interface have 1.3 to 1.4 µB on Co, against 1.6 µB on Co at the bare face; inside the slab they have 3.1 µB on Fe and 1.5 µB on Co", "with spins started as in the bulk, the joined cell has 58.4 µB, and its parts 58.4"], "moments_of_the_structures_atoms_bohr_magnetons": [3.25, 0.02, 1.56, 1.56, 3.06, -0.0, 1.52, 1.52, 3.09, -0.0, 1.5, 1.49, 3.06, -0.01, 1.42, 1.43, 2.96, -0.03, 1.3, 1.35, 3.25, 0.02, 1.56, 1.56, 3.06, -0.0, 1.52, 1.52, 3.09, -0.0, 1.5, 1.51, 3.06, -0.01, 1.44, 1.43, 2.96, -0.03, 1.31, 1.27, -0.0, -0.0, 0.0, -0.0, -0.0, -0.0, -0.0, -0.0, -0.0, -0.0, 0.0, 0.0, 0.0, -0.0, 0.0, 0.0, -0.02, 0.01, 0.01, 0.0], "structure": {"cell_A": [[3.951, 0.0, 0.0], [0.0, 7.902, 0.0], [0.0, 0.0, 38.4]], "symbols": "Fe Si Co Co Fe Si Co Co Fe Si Co Co Fe Si Co Co Fe Si Co Co Fe Si Co Co Fe Si Co Co Fe Si Co Co Fe Si Co Co Fe Si Co Co Pd Pd Te Te Pd Pd Pd Te Te Pd Pd Pd Te Te Pd Pd Pd Te Te Pd", "substrate_atoms": 40, "positions_from_the_learned_potential_A": [[1.98, 1.98, 6.86], [0.0, 0.0, 6.86], [3.95, 1.98, 8.26], [1.98, -0.0, 8.26], [0.0, 0.0, 9.66], [1.98, 1.98, 9.66], [1.98, -0.0, 11.05], [-0.0, 1.98, 11.05], [1.98, 1.98, 12.45], [0.0, 0.0, 12.45], [-0.0, 1.98, 13.85], [1.98, -0.0, 13.85], [0.0, 0.0, 15.24], [1.98, 1.98, 15.24], [1.98, -0.0, 16.64], [-0.0, 1.98, 16.64], [1.98, 1.98, 18.04], [0.0, 0.0, 18.04], [-0.0, 1.98, 19.43], [1.98, -0.0, 19.43], [1.98, 5.93, 6.86], [-0.0, 3.95, 6.86], [3.95, 5.93, 8.26], [1.98, 3.95, 8.26], [-0.0, 3.95, 9.66], [1.98, 5.93, 9.66], [1.98, 3.95, 11.05], [-0.0, 5.93, 11.05], [1.98, 5.93, 12.45], [-0.0, 3.95, 12.45], [-0.0, 5.93, 13.85], [1.98, 3.95, 13.85], [-0.0, 3.95, 15.24], [1.98, 5.93, 15.24], [1.98, 3.95, 16.64], [-0.0, 5.93, 16.64], [1.98, 5.93, 18.04], [-0.0, 3.95, 18.04], [-0.0, 5.93, 19.43], [1.98, 3.95, 19.43], [3.82, 5.38, 31.54], [3.82, 2.54, 31.54], [3.81, 0.01, 31.02], [1.84, 3.96, 30.74], [1.84, 6.5, 29.66], [1.84, 1.42, 29.66], [1.85, 3.96, 28.08], [3.82, 1.96, 27.66], [3.82, 5.95, 27.66], [1.85, 0.01, 27.2], [1.83, 5.4, 25.61], [1.84, 2.51, 25.62], [1.83, 0.01, 24.57], [3.83, 3.96, 24.39], [3.8, 6.44, 23.52], [3.81, 1.47, 23.52], [0.02, 3.95, 21.65], [1.98, 1.99, 21.19], [1.98, 5.92, 21.19], [0.02, 0.0, 21.18]], "relaxed_positions_A": [[1.98, 1.98, 6.86], [0.0, 0.0, 6.86], [3.95, 1.98, 8.26], [1.98, 0.0, 8.26], [0.0, 0.0, 9.66], [1.98, 1.98, 9.66], [1.98, 0.0, 11.05], [0.0, 1.98, 11.05], [1.98, 1.98, 12.45], [0.0, 0.0, 12.45], [0.0, 1.98, 13.85], [1.98, 0.0, 13.85], [0.0, 0.0, 15.25], [1.98, 1.98, 15.25], [1.98, -0.0, 16.61], [0.0, 1.98, 16.62], [1.98, 1.99, 18.03], [-0.0, -0.0, 18.06], [0.0, 1.99, 19.33], [1.97, 0.0, 19.31], [1.98, 5.93, 6.86], [0.0, 3.95, 6.86], [3.95, 5.93, 8.26], [1.98, 3.95, 8.26], [0.0, 3.95, 9.66], [1.98, 5.93, 9.66], [1.98, 3.95, 11.05], [0.0, 5.93, 11.05], [1.98, 5.93, 12.45], [0.0, 3.95, 12.45], [0.0, 5.93, 13.85], [1.98, 3.95, 13.85], [0.0, 3.95, 15.25], [1.98, 5.92, 15.25], [1.98, 3.95, 16.62], [0.0, 5.92, 16.62], [1.98, 5.92, 18.03], [-0.0, 3.95, 18.07], [0.0, 5.9, 19.34], [1.96, 3.95, 19.39], [3.79, 5.38, 31.46], [3.79, 2.54, 31.46], [3.78, 0.01, 30.94], [1.81, 3.96, 30.66], [1.81, 6.5, 29.58], [1.8, 1.42, 29.58], [1.82, 3.96, 28.0], [3.79, 1.96, 27.58], [3.79, 5.95, 27.58], [1.81, 0.01, 27.12], [1.81, 5.39, 25.52], [1.81, 2.52, 25.52], [1.76, 0.01, 24.49], [3.81, 3.96, 24.27], [3.73, 6.46, 23.47], [3.73, 1.46, 23.46], [0.03, 3.96, 21.51], [1.99, 1.98, 21.12], [1.99, 5.92, 21.12], [0.04, 0.0, 21.1]], "largest_force_eV_per_A": 0.067}, "run_times": ["structure search with the learned potential PET-MAD and D3 (60 atoms): 189 s on 16 vCPUs (AMD EPYC).", "r²SCAN+rVV10 relaxation of a slab in our DFT code, 7 runs (20 to 60 atoms): 33 to 572 s each on 16 vCPUs (AMD EPYC, Intel Xeon).", "r²SCAN+rVV10 single point of a slab in our DFT code, 7 runs (20 to 60 atoms): 17 to 791 s each on 16 vCPUs (AMD EPYC)."]}